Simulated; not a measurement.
{"formula": "ErPO4", "space_group": "I4_1/amd", "property": "the optical frequencies, with the atoms that move in each", "method": {"name": "lattice dynamics at Γ, starting from the crystal as relaxed in BEEF-vdW", "program": "VASP 6.6.1", "run_in": "BEEF-vdW", "as_run": ["VASP calculated the vibrations at Γ from displacements in BEEF-vdW, for the relaxed crystal."], "in_general": "The harmonic frequencies at the zone centre of the primitive cell are calculated in the ground state's own method and magnetic order, for a metal or an insulator. They leave out the longitudinal shift, anharmonicity and the rest of the zone, so they can't show that a crystal is stable. Against 15 or more crystals' measurements, r²SCAN's and HSE06's highest frequency was typically 2 or 3% off, more if soft. Our DFT code gives the force constants, or VASP the forces on displaced atoms, from which our own scripts take them. The scripts impose the crystal's symmetry and the acoustic sum rule, and find the modes.", "caveats": ["Our PAW files hold the 4f electrons of Er in the core, as those of a trivalent ion, so its 4f moments and levels are left out unless a method treats that shell by name."]}, "notes": ["VASP calculated the vibrations at Γ from displacements in BEEF-vdW, for the relaxed crystal."], "values": {"lowest_optical_vibration_at_Γ_in_cm⁻¹": 121, "highest_vibration_at_Γ_without_the_longitudinal_shift_in_cm⁻¹": 1014}, "structure": {"origin_choice": 2, "cell": {"a": 6.931, "c": 6.03}, "sites": [["Er", "4a", 0, 0.75, 0.125], ["P", "4b", 0, 0.25, 0.375], ["O", "16h", 0, 0.0755, 0.214]], "relaxed_in": "BEEF-vdW", "starting_structure": "a measured one from the Crystallography Open Database"}, "notes_on_the_results": {"notes": ["Optical vibrations at Γ in cm⁻¹, each with the element that has the largest share of its kinetic energy: 121 (100% O), 127 (×2, 83% Er), 133 (95% Er), 181 (×2, 78% O), 184 (×2, 47% O), 229 (100% O), 251 (55% O), 279 (×2, 74% O), 298 (67% O), 317 (100% O), 326 (×2, 97% O), 405 (100% O), 471 (100% O), 499 (×2, 73% O), 540 (100% O), 557 (×2, 80% O), 611 (66% O), 634 (70% O), 940 (100% O), 944 (×2, 58% O), 954 (100% O), 976 (×2, 58% O), 1013 (55% O), 1014 (60% O). In a polar crystal these are the transverse frequencies.", "Each element's frequency in cm⁻¹, if one of its atoms moved in every primitive cell, all in step, with the other atoms held, as a root mean square over sites and directions: Er 143, P 707 and O 572. The root mean square of all the frequencies at Γ, with the three acoustic ones as zero, is 552 cm⁻¹."]}, "run_times": {"this_calculation": ["VASP, BEEF-vdW forces in one displaced cell for Γ phonons, 8 runs (12 atoms, 4×4×4 k-mesh): 60 to 90 s each on 16 vCPUs, summing to 9.5 min."]}}